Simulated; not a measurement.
{"formula": "Rb2Zn3(SeO3)4", "space_group": "P2_1/c", "property": "relaxed structure and ground state", "method": {"name": "LAK", "program": "VASP 6.6.1", "in_general": "The crystal is relaxed with density functional theory in VASP, a plane-wave PAW code, using LAK, a meta-GGA functional, with spin. DFT starts from a learned potential's guess (PET-MAD or PET-OMat) where that lies near the starting structure, and from the starting structure too where the guess goes far. A few collinear magnetic orders are tried wherever a moment survives, and the relaxation keeps the starting symmetry unless such an order lowers it. All this is at 0 K, for perfectly ordered crystals, without zero-point energy, spin–orbit coupling, a Hubbard U or long-range dispersion forces. VASP gives the energies, forces and stresses, and our own optimiser moves the atoms and the cell, with the stress corrected for the finite cutoff."}, "values": {"volume_Å3_per_atom": 17.52, "density_g_per_cm3": 3.95, "formation_energy_eV_per_atom": -1.397, "band_gap_eV": 4.57, "least_direct_gap_eV": 4.6, "magnetic_order": "none"}, "structure": {"cell": {"a": 14.24, "b": 6.998, "c": 14.813, "beta": 94.43}, "sites": [["Rb", "4e", 0.0013, 0.1321, 0.3352], ["Rb", "4e", 0.4939, 0.6627, 0.1734], ["Zn", "4e", 0.1071, 0.1594, 0.0778], ["Zn", "4e", 0.2601, 0.1063, 0.7756], ["Zn", "4e", 0.3858, 0.123, 0.0799], ["Se", "4e", 0.1171, 0.6191, 0.4039], ["Se", "4e", 0.2465, 0.559, 0.7278], ["Se", "4e", 0.2554, 0.0013, 0.5571], ["Se", "4e", 0.3855, 0.6774, 0.408], ["O", "4e", 0.0127, 0.7247, 0.3678], ["O", "4e", 0.0796, 0.0867, 0.9499], ["O", "4e", 0.1437, 0.07, 0.5754], ["O", "4e", 0.1483, 0.5438, 0.301], ["O", "4e", 0.1776, 0.5632, 0.6279], ["O", "4e", 0.2036, 0.1387, 0.2786], ["O", "4e", 0.3007, 0.2036, 0.5126], ["O", "4e", 0.3094, 0.5012, 0.1645], ["O", "4e", 0.3542, 0.0201, 0.1995], ["O", "4e", 0.3736, 0.0416, 0.8571], ["O", "4e", 0.4082, 0.6225, 0.5193], ["O", "4e", 0.4933, 0.7511, 0.378]], "relaxed_in": "LAK", "starting_structure": "a measured one from the Crystallography Open Database", "before_relaxation": {"space_group": "P2_1/c", "cell": {"a": 14.063, "b": 7.103, "c": 14.608, "beta": 94.31}, "sites": [["Rb", "4e", 0.0001, 0.1315, 0.339], ["Rb", "4e", 0.4964, 0.6597, 0.1673], ["Zn", "4e", 0.1052, 0.1591, 0.0758], ["Zn", "4e", 0.2582, 0.101, 0.7702], ["Zn", "4e", 0.3867, 0.1257, 0.0782], ["Se", "4e", 0.1187, 0.6181, 0.4045], ["Se", "4e", 0.2446, 0.5437, 0.7274], ["Se", "4e", 0.2556, 0.0068, 0.552], ["Se", "4e", 0.383, 0.6713, 0.4061], ["O", "4e", 0.016, 0.7262, 0.3717], ["O", "4e", 0.0794, 0.0836, 0.9475], ["O", "4e", 0.145, 0.0764, 0.5702], ["O", "4e", 0.1504, 0.5539, 0.3008], ["O", "4e", 0.1774, 0.5582, 0.6274], ["O", "4e", 0.2006, 0.15, 0.2735], ["O", "4e", 0.3058, 0.1983, 0.5095], ["O", "4e", 0.308, 0.5044, 0.1594], ["O", "4e", 0.3518, 0.0324, 0.1998], ["O", "4e", 0.3717, 0.0399, 0.8534], ["O", "4e", 0.4045, 0.6162, 0.5178], ["O", "4e", 0.4908, 0.7456, 0.3788]]}}, "measured": ["The calculation began from the structure of COD 1560652 (Lü et al., Journal of Solid State Chemistry, 2016, doi:10.1016/j.jssc.2016.09.031)."], "notes_on_the_results": {"notes": ["Relaxed Rb₂Zn₃(SeO₃)₄: space group P2_1/c, 84 atoms in the primitive cell, 17.52 Å³ per atom, 3.95 g/cm³", "Neighbours: Rb1 and Rb2 have 7 O at 2.78 to 3.40 Å [1 more O at 3.62 Å]. Zn1, Zn2 and Zn3 have 4 O at 1.94 to 2.00 Å [ZnO₄, with angles of 91 to 130°]. Se1, Se2, Se3 and Se4 have 3 O at 1.70 to 1.71 Å [SeO₃ trigonal pyramid]. O1, O9 and O12 have 1 Se at 1.71 Å, 1 Zn at 2.00 Å (Se–O–Zn 122 to 127°) and 2 Rb at 2.89 to 3.24 Å. O2, O3, O4, O6, O8, O10 and O11 have 1 Se at 1.70 to 1.71 Å, 1 Zn at 1.96 to 1.99 Å (Se–O–Zn 121 to 128°) and 1 Rb at 2.78 to 3.06 Å. O5 has 1 Se at 1.71 Å, 1 Zn at 1.97 Å (Se–O–Zn 124°) and 1 Rb at 3.40 Å. O7 has 1 Se at 1.71 Å and 1 Zn at 1.94 Å (Se–O–Zn 124°). The shortest Rb–Zn distance is 3.79 Å, Rb–Se 3.80 Å and Zn–Zn 3.88 Å.", "DFT ends in this structure both from the starting structure and from a learned potential's guess.", "Formation energy: −1.397 eV per atom, from bcc Rb (space group Im-3m), hcp Zn (space group P6_3/mmc), trigonal Se (space group P3_121) and O₂ molecules.", "Magnetism: no moments survive from a start with parallel spins.", "Band gap (LAK): 4.57 eV, indirect, from Γ to a point near k = (0.49, 0.34, −0.01). The least direct gap is 4.60 eV, at a point near k = (0.17, 0.42, −0.04). Here k is in the reciprocal axes of the conventional cell."]}, "run_times": {"this_calculation": ["The learned potential PET-MAD, first guess at the structure, which DFT may not use (84 atoms): 20 s on 4 vCPUs (Intel Xeon).", "VASP, LAK single point, 3 runs (84 atoms): from 29 min (4 k-points, spin-polarised, light settings) to 1.8 h (18 k-points) on 16 vCPUs, summing to 2.8 h.", "The learned potential PET-OMat, finite-difference Hessian to precondition DFT's relaxation, 2 runs (84 atoms): 26 s each on 4 vCPUs (Intel Xeon).", "VASP, LAK relaxation, 2 runs (84 atoms, 4 k-points): 3.2 h (17 steps) and 4.0 h (25 steps) on 32 vCPUs.", "VASP, LAK single point with band energies (84 atoms, 8 k-points, bands at 106 k-points): 3.4 h on 32 vCPUs (Intel Xeon).", "Together these used 385 vCPU-hours."]}}